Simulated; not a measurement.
{"formula": "Ba2BiInO6", "space_group": "Fm-3m", "property": "effective masses", "method": {"name": "r²SCAN without spin–orbit coupling or phonons, as the bare bands' conductivity masses, averaged over each edge's carriers at 300 K", "program": "The DFT code and BoltzTraP2 26.3.1", "known_error": "Our tests don't cover masses that fail their checks, or that are from a gap under 0.1 eV."}, "notes": ["Carrier masses, by BoltzTraP2 on the DFT code's bands in r²SCAN without spin–orbit coupling, whose gap is 0.08 eV. They are averaged over the carriers in all of a band edge's valleys at 300 K, with one relaxation time. The figures in these notes are only a guide, and aren't given as values.", "The remaining notes are on the crystal's structure and ground state.", "The ground state's two gaps alone don't show whether spin–orbit coupling has inverted the bands.", "The gap of an oxide of Zn, Cd, In or tetravalent Sn in r²SCAN is often half the real one."], "caution": "Some of these results are doubtful; see the notes after them.", "structure": {"cell": {"a": 8.463}, "sites": [["Ba", "8c", 0.25, 0.25, 0.25], ["Bi", "4a", 0, 0, 0], ["In", "4b", 0.5, 0.5, 0.5], ["O", "24e", 0.247, 0, 0]], "relaxed_in": "r²SCAN", "starting_structure": "a calculated one from the Materials Cloud three-dimensional crystals database, as copied in the data set Massive Atomic Diversity"}, "values": {"electron_mass_mₑ": null, "hole_mass_mₑ": null}, "ground_state": {"method": "r²SCAN", "program": "dft", "energy_above_hull_meV_per_atom": 0, "magnetic_order": "none"}, "notes_on_the_results": {"notes": ["Electrons, whose edge lies at Γ: 0.11 mₑ in all directions. Their density-of-states mass, with all bands and valleys, is 0.11 mₑ. At the edge's own wavevector, the next band lies 5.35 eV higher. Among the states within 0.1 eV of the edge, that vertical distance falls to about 5.27 eV.", "Holes, whose edge lies at Γ: 2.21 mₑ in all directions. Their density-of-states mass, with all bands and valleys, is 7.08 mₑ. Three bands meet at the edge.", "With a gap under 0.1 eV the masses are unsure, since a slight error in the levels could close it, or change a light mass greatly."]}, "run_times": {"this_property": ["r²SCAN single point with band energies, 3 runs (10 atoms, 7×7×7 k-mesh): from 4 s (bands at 29 k-points) to 7 s (bands at 109 k-points) on 4 vCPUs, summing to 18 s.", "r²SCAN single point with band energies, 3 runs (10 atoms, 7×7×7 k-mesh): from 7 s (bands at 236 k-points) to 10 s (bands at 320 k-points) on 16 vCPUs, summing to 25 s.", "BoltzTraP2, band interpolation and Boltzmann transport (10 atoms, 6 bands, 366 irreducible k-points): 13 s on 4 vCPUs (Intel Xeon).", "Together these used 8.7 vCPU-minutes."]}}